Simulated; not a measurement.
{"formula": "C10H12O2S4W", "space_group": "P-1", "property": "spin–orbit splittings at the band edges", "method": {"name": "r²SCAN with spin–orbit coupling", "program": "dft", "known_error": "In our tests on 11 semiconductors with no atom heavier than tellurium, r²SCAN's split-off energies were typically 5% under the measured ones (in Carrier and Wei, arXiv:cond-mat/0403409), while its gaps are usually too narrow, and its spin splittings have had only one test against measurement (Sakano et al., arXiv:1205.3005)."}, "notes": ["The bands, and so the gap, were made self-consistent with spin–orbit coupling, with no atom moved.", "The crystal has an inversion, which with time reversal keeps every level twofold, so no band's spins are split.", "Coordinates of k are in the reciprocal axes of the conventional cell."], "caution": "The crystal's structure or ground state is in some doubt; see the notes after the results.", "structure": {"cell": {"a": 7.021, "b": 7.407, "c": 13.534, "alpha": 93.62, "beta": 92.47, "gamma": 95.35}, "sites": [["W", "2i", 0.2252, 0.2753, 0.2361], ["H", "2i", 0.0742, 0.7791, 0.4827], ["H", "2i", 0.1509, 0.6256, 0.109], ["H", "2i", 0.1685, 0.358, 0.8396], ["H", "2i", 0.1476, 0.8637, 0.121], ["H", "2i", 0.222, 0.1307, 0.8459], ["H", "2i", 0.234, 0.3193, 0.5848], ["H", "2i", 0.2988, 0.7649, 0.0356], ["H", "2i", 0.2844, 0.9114, 0.4528], ["H", "2i", 0.2922, 0.7666, 0.5511], ["H", "2i", 0.3763, 0.2735, 0.4827], ["H", "2i", 0.3745, 0.1339, 0.584], ["H", "2i", 0.4008, 0.3105, 0.8789], ["C", "2i", 0.0002, 0.7386, 0.9897], ["C", "2i", 0.0422, 0.1029, 0.3004], ["C", "2i", 0.1593, 0.7484, 0.0677], ["C", "2i", 0.1883, 0.2671, 0.987], ["C", "2i", 0.2283, 0.7794, 0.477], ["C", "2i", 0.2487, 0.2674, 0.8823], ["C", "2i", 0.2788, 0.6293, 0.4065], ["C", "2i", 0.3702, 0.2736, 0.5634], ["C", "2i", 0.3981, 0.0799, 0.2514], ["C", "2i", 0.4653, 0.6069, 0.387], ["O", "2i", 0.0595, 1.0012, 0.6631], ["O", "2i", 0.4938, 0.9636, 0.2608], ["S", "2i", 0.0594, 0.7373, 0.868], ["S", "2i", 0.0961, 0.4824, 0.3511], ["S", "2i", 0.3639, 0.2652, 0.0787], ["S", "2i", 0.484, 0.5615, 0.6977]], "relaxed_in": "r²SCAN+rVV10", "starting_structure": "a measured one from the Crystallography Open Database"}, "values": {"r²SCAN_gap_without_the_coupling_eV": 1.41, "r²SCAN_gap_with_the_coupling_eV": 1.41, "valence_top_at": "Γ", "conduction_bottom_at": "near k = (0, 0.29, −0.21)", "valence_spin_splitting_meV": 0, "valence_spin_splitting_coefficient_α_eV_Å": 0, "conduction_spin_splitting_meV": 0, "conduction_spin_splitting_coefficient_α_eV_Å": 0}, "ground_state": {"method": "r²SCAN+rVV10", "program": "dft", "energy_above_hull_meV_per_atom": 193, "magnetic_order": "none"}, "notes_on_the_results": {"notes": ["Without the coupling, neither edge is a threefold level that lies clear of the other bands, so no split-off energy is given.", "The remaining notes are on the crystal's structure and ground state.", "In our tests on crystals of molecules, so narrow a gap in r²SCAN+rVV10 was typically 25 to 40% narrower than HSE06's."]}, "run_times": {"this_property": ["r²SCAN single point, 2 runs (58 atoms): 5 s (18 k-points) and 13 s (60 k-points) on 16 vCPUs (AMD EPYC).", "r²SCAN single point with band energies, 2 runs (58 atoms, 18 k-points): 9 s (bands at 30 k-points) and 42 s (bands at 94 k-points) on 16 vCPUs.", "r²SCAN+SOC single point with band energies (58 atoms, 18 k-points, with a search for the band edges over many further k-points): 34 s on 16 vCPUs (AMD EPYC).", "Together these used 27 vCPU-minutes."]}}